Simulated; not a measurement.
{"formula": "Fe3O4", "space_group": "Fd-3m", "property": "the elastic constants, and the bulk, shear and Young's moduli", "method": {"name": "small strains, starting from the crystal as relaxed in PBE+D3", "program": "our DFT code", "run_in": "PBE+D3", "as_run": ["Our DFT code strained the relaxed crystal, in PBE+D3."], "in_general": "The cell is strained slightly along each independent direction, its atoms are relaxed, and the elastic constants are read from the stresses, in the ground state's own method and magnetic order. The moduli are Hill's means for a dense polycrystal at 0 K. They say how a perfect crystal gives at first, and nothing of when it yields or breaks. Our DFT code, VASP or ABINIT gives the forces and stresses, and our own scripts fit the constants to them. Outside our DFT code they also relax the atoms, and they correct VASP's stress for its cutoff.", "caveats": ["The ground state's runs didn't search the filling of the open d or f shell, so a state of lower energy, perhaps with a gap, may have been missed."]}, "notes": ["Our DFT code strained the relaxed crystal, in PBE+D3."], "caution": "Some of these results are doubtful; see the notes after them.", "structure": {"origin_choice": 2, "cell": {"a": 8.338}, "sites": [["Fe", "8a", 0.125, 0.125, 0.125], ["Fe", "16d", 0.5, 0.5, 0.5], ["O", "32e", 0.2544, 0.2544, 0.2544]], "relaxed_in": "PBE+D3", "starting_structure": "a measured one from the Crystallography Open Database"}, "values": {"bulk_modulus_in_GPa": 175, "shear_modulus_in_GPa": 54, "Young's_modulus_in_GPa": 148}, "notes_on_the_results": {"notes": ["Elastic constants in GPa (atoms relaxed under strains of about 2%): C₁₁ = 238, C₁₂ = 144, C₄₄ = 59.9.", "A polycrystal, by Hill's mean: bulk modulus 175 GPa, shear modulus 54.5 GPa, Young's modulus 148 GPa, Poisson's ratio 0.36."], "on_the_method": {"caveats": ["D3's coefficients change steeply with this crystal's size, which may have given it a false cell, energy, modulus or magnetic order."]}}, "run_times": {"this_calculation": ["Our DFT code, PBE+D3 relaxation in a fixed cell for the elastic constants, 3 runs (14 atoms, 12×12×12 k-mesh, spin-polarised): from 16 s (1 step) to 2.3 min (4 steps) on 16 vCPUs, summing to 4.7 min."]}}